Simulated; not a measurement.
{"material": "amorphous Sn₀.₈Hf₀.₂O₁.₂₂N₀.₅₂ on GaN", "family": "amorphous insulators on GaN and silicon carbide", "design": {"channel": "GaN", "host": "Sn", "guest": "Hf", "share": 0.2, "nitrogen": 0.3}, "what": "one cell of amorphous Sn₀.₈Hf₀.₂O₁.₂₂N₀.₅₂", "formula": "Hf8Sn32N20O50", "method": "Quenched from the melt with the learned potential PET-MAD, which also gave the vibrations, and relaxed with its cell in r²SCAN (our DFT code). The gap with vibrations is from one snapshot, so its difference from the gap at rest is noisy. A gap is at Γ. It passes over one filled level for every 20 anions, and up to as many empty ones that are spread over fewer than ten atoms. The optical permittivity is from r²SCAN in VASP.", "check_against_measurements": {"summary": "Barriers for holes were compared with 18 photoemission values from three groups, mostly of simple oxides on GaN. A change of insulator within one group's values was 0.63 eV off, against 1.03 eV for predicting no change, but among the metal oxides alone it was hardly better than predicting no change. Barriers for electrons failed the same check (1.6 eV off, no better than no change), and oxynitrides, the interface's own dipole and the other properties are unchecked.", "properties": {"barrier for holes": {"bar": "missed, with an error in a change of 0.63 eV, where 0.5 was allowed and predicting no change gives 1.03", "least_change_taken_as_resolved": "0.65 eV"}}, "failed": {"barrier for electrons": "an error in a change of 1.63 eV, against a bar of 0.50 and 1.60 for predicting no change"}}, "caveats": ["By our own rule, a cell is partly crystallised if its cations' strongest Bragg peak is over half a perfect crystal's. Glassy ones have 0.15 to 0.4 of it, and some lie between.", "The hybrid's gaps of these glasses can miss those of real films by about 2 eV either way. Silica's is 9.9 eV against a measured 8.9 (Afanas'ev and Stesmans, 2000), and MgO's barriers on GaN are 2.3 eV for holes and 0.1 for electrons, against a measured 1.2 and 2.8 (Supardan and colleagues, 2019)."], "caution": "Some of these results are doubtful; see the notes after them.", "quench_ps": 14.4, "partly_crystallised": false, "density_g_cm3": 6.729, "optical_permittivity_zz": 12.794, "gap_ev": {"r2scan": 2.18, "hse06": 3.006, "dielectric_dependent_pbe0": 2.394, "dielectric_dependent_pbe0_with_vibrations": 2.317}, "cations": {"Hf": {"anions_around": 6.5, "median_bond_angstrom": 2.146}, "Sn": {"anions_around": 5.25, "median_bond_angstrom": 2.09}}, "largest_force_left_ev_angstrom": 0.34, "structure_from_learned_potential": {"lattice_angstrom": [[11.688, 0.0, 0.0], [0.0, 11.688, 0.0], [0.0, 0.0, 11.688]], "sites_fractional": [["O", 0.9786, 0.9282, 0.574], ["Sn", 0.1796, 0.1465, 0.397], ["O", 0.0871, 0.934, 0.3281], ["N", 0.7054, 0.9975, 0.5628], ["N", 0.9507, 0.5038, 0.8607], ["Sn", 0.6842, 0.9145, 0.4], ["Sn", 0.3476, 0.8368, 0.4559], ["Sn", 0.8768, 0.2791, 0.5136], ["Sn", 0.5453, 0.9195, 0.644], ["O", 0.1735, 0.3439, 0.7611], ["Sn", 0.7476, 0.2399, 0.0685], ["O", 0.9967, 0.6907, 0.4221], ["N", 0.1193, 0.0754, 0.7871], ["O", 0.7021, 0.874, 0.0795], ["O", 0.335, 0.3215, 0.1038], ["O", 0.6817, 0.1561, 0.7654], ["Sn", 0.0281, 0.0756, 0.9434], ["N", 0.5228, 0.852, 0.4839], ["O", 0.8462, 0.936, 0.3219], ["O", 0.4787, 0.9999, 0.9422], ["Hf", 0.1195, 0.796, 0.9887], ["Sn", 0.3766, 0.5699, 0.9976], ["Sn", 0.4898, 0.3374, 0.1668], ["O", 0.2884, 0.6089, 0.1319], ["N", 0.9958, 0.7468, 0.1125], ["N", 0.7682, 0.3473, 0.9312], ["O", 0.9109, 0.7557, 0.7094], ["Sn", 0.1194, 0.5084, 0.8221], ["N", 0.5442, 0.3705, 0.7539], ["O", 0.4803, 0.1572, 0.1854], ["Sn", 0.8991, 0.0888, 0.2507], ["Hf", 0.5688, 0.6625, 0.4338], ["O", 0.7269, 0.6154, 0.1332], ["O", 0.8871, 0.2479, 0.1738], ["O", 0.503, 0.6372, 0.2557], ["Sn", 0.2583, 0.2919, 0.9599], ["N", 0.238, 0.8338, 0.5959], ["Hf", 0.8596, 0.6015, 0.4667], ["N", 0.4925, 0.7066, 0.9696], ["O", 0.2598, 0.7894, 0.8704], ["Hf", 0.9701, 0.8527, 0.4158], ["O", 0.0997, 0.2821, 0.4861], ["O", 0.8709, 0.1384, 0.9271], ["O", 0.6697, 0.8393, 0.7449], ["Sn", 0.3916, 0.8585, 0.983], ["Sn", 0.0394, 0.309, 0.1442], ["Sn", 0.8451, 0.6197, 0.7847], ["Hf", 0.5865, 0.026, 0.1145], ["N", 0.1007, 0.2322, 0.9996], ["O", 0.4443, 0.815, 0.7419], ["O", 0.7194, 0.565, 0.3765], ["Sn", 0.624, 0.1614, 0.5952], ["O", 0.0697, 0.1568, 0.2641], ["Sn", 0.3715, 0.4092, 0.7443], ["Sn", 0.4526, 0.108, 0.3488], ["N", 0.6767, 0.568, 0.8111], ["O", 0.8419, 0.7097, 0.9405], ["O", 0.6057, 0.1641, 0.9959], ["O", 0.1694, 0.0912, 0.5621], ["O", 0.8007, 0.7882, 0.4904], ["O", 0.3286, 0.37, 0.5875], ["O", 0.5872, 0.0082, 0.2964], ["O", 0.5475, 0.4782, 0.4954], ["Sn", 0.6008, 0.7352, 0.1467], ["Hf", 0.0948, 0.4373, 0.3921], ["O", 0.323, 0.2357, 0.3739], ["N", 0.4875, 0.0762, 0.6805], ["N", 0.3076, 0.0044, 0.3631], ["O", 0.4213, 0.4304, 0.3001], ["O", 0.8107, 0.5436, 0.6261], ["Sn", 0.1071, 0.2179, 0.6701], ["O", 0.3748, 0.2381, 0.8496], ["Hf", 0.5161, 0.1385, 0.8427], ["Sn", 0.8708, 0.8531, 0.0497], ["O", 0.4119, 0.5922, 0.7524], ["O", 0.3975, 0.6628, 0.4559], ["Sn", 0.4338, 0.3543, 0.4563], ["O", 0.6031, 0.6531, 0.6092], ["O", 0.9569, 0.006, 0.1031], ["O", 0.7434, 0.0901, 0.1567], ["O", 0.1189, 0.6259, 0.9577], ["Sn", 0.8244, 0.2446, 0.8015], ["O", 0.2808, 0.7729, 0.3085], ["N", 0.9343, 0.2311, 0.6696], ["Sn", 0.2931, 0.7162, 0.7149], ["N", 0.2818, 0.4608, 0.8956], ["Sn", 0.1308, 0.9538, 0.6616], ["O", 0.1436, 0.3876, 0.2418], ["O", 0.6555, 0.7728, 0.3112], ["O", 0.1712, 0.6009, 0.6932], ["O", 0.8574, 0.1543, 0.4059], ["O", 0.0017, 0.9009, 0.9167], ["Sn", 0.9517, 0.5962, 0.0232], ["Sn", 0.3371, 0.5987, 0.2955], ["Sn", 0.6234, 0.4313, 0.9024], ["Sn", 0.2263, 0.9145, 0.2327], ["O", 0.4856, 0.877, 0.1346], ["Hf", 0.7733, 0.4839, 0.2267], ["N", 0.5423, 0.2152, 0.4506], ["O", 0.7216, 0.3122, 0.5939], ["O", 0.2126, 0.5495, 0.3969], ["N", 0.9242, 0.4383, 0.465], ["O", 0.9249, 0.4597, 0.1202], ["Sn", 0.8137, 0.8746, 0.6431], ["Sn", 0.5612, 0.6952, 0.7856], ["O", 0.5072, 0.4577, 0.0247], ["N", 0.2377, 0.9051, 0.0637], ["Sn", 0.6444, 0.478, 0.6379], ["N", 0.925, 0.4689, 0.3404], ["N", 0.6635, 0.3533, 0.1795]]}, "structure_after_r2scan": {"lattice_angstrom": [[11.824, 0.622, 0.515], [0.622, 11.555, 0.032], [0.515, 0.032, 11.445]], "sites_fractional": [["O", 0.9379, 0.9502, 0.6679], ["Sn", 0.1725, 0.1897, 0.4161], ["O", 0.0994, 0.8273, 0.2332], ["N", 0.6977, 0.9741, 0.5407], ["N", 0.9574, 0.5128, 0.8592], ["Sn", 0.6792, 0.898, 0.3814], ["Sn", 0.3456, 0.8516, 0.4702], ["Sn", 0.8867, 0.2643, 0.498], ["Sn", 0.5445, 0.926, 0.6423], ["O", 0.1614, 0.3471, 0.8047], ["Sn", 0.7617, 0.2077, 0.0518], ["O", 0.9834, 0.6311, 0.3881], ["N", 0.0674, 0.1004, 0.8147], ["O", 0.6845, 0.8774, 0.0672], ["O", 0.326, 0.3659, 0.1171], ["O", 0.7051, 0.1213, 0.7377], ["Sn", 0.0886, 0.0587, 0.9907], ["N", 0.519, 0.8383, 0.4927], ["O", 0.8455, 0.932, 0.3082], ["O", 0.495, 0.0161, 0.9332], ["Hf", 0.1256, 0.7755, 0.0606], ["Sn", 0.3707, 0.6027, 0.9853], ["Sn", 0.4845, 0.355, 0.1565], ["O", 0.2795, 0.6625, 0.1307], ["N", 0.9294, 0.7543, 0.1211], ["N", 0.8019, 0.2941, 0.9022], ["O", 0.8906, 0.6964, 0.6288], ["Sn", 0.1258, 0.5264, 0.8342], ["N", 0.5694, 0.3571, 0.7788], ["O", 0.4729, 0.1785, 0.1885], ["Sn", 0.876, 0.0955, 0.2693], ["Hf", 0.5658, 0.6489, 0.4264], ["O", 0.7398, 0.5985, 0.0942], ["O", 0.8644, 0.2567, 0.184], ["O", 0.5053, 0.6426, 0.2398], ["Sn", 0.2544, 0.3141, 0.9805], ["N", 0.2427, 0.8624, 0.6258], ["Hf", 0.8307, 0.5912, 0.4805], ["N", 0.5028, 0.7288, 0.9821], ["O", 0.2736, 0.751, 0.9132], ["Hf", 0.9504, 0.7796, 0.2941], ["O", 0.1126, 0.3378, 0.5295], ["O", 0.8369, 0.0469, 0.9393], ["O", 0.6706, 0.8246, 0.7275], ["Sn", 0.395, 0.8876, 0.9618], ["Sn", 0.0228, 0.3192, 0.1757], ["Sn", 0.8482, 0.5987, 0.7633], ["Hf", 0.5759, 0.0331, 0.1063], ["N", 0.1262, 0.2247, 0.0495], ["O", 0.4412, 0.8384, 0.7733], ["O", 0.7191, 0.5478, 0.3533], ["Sn", 0.6476, 0.1527, 0.5604], ["O", 0.0115, 0.1602, 0.3684], ["Sn", 0.401, 0.4128, 0.7707], ["Sn", 0.4445, 0.125, 0.357], ["N", 0.6839, 0.5574, 0.8104], ["O", 0.8439, 0.739, 0.8992], ["O", 0.6101, 0.1659, 0.9906], ["O", 0.1667, 0.1119, 0.5814], ["O", 0.8116, 0.7762, 0.4459], ["O", 0.3416, 0.3896, 0.6217], ["O", 0.5664, 0.9967, 0.2931], ["O", 0.5423, 0.4827, 0.5187], ["Sn", 0.6089, 0.73, 0.1278], ["Hf", 0.0862, 0.463, 0.3973], ["O", 0.3231, 0.2586, 0.412], ["N", 0.5001, 0.0952, 0.6708], ["N", 0.2944, 0.0343, 0.3654], ["O", 0.4363, 0.4472, 0.3077], ["O", 0.8314, 0.4847, 0.6269], ["Sn", 0.0972, 0.249, 0.6926], ["O", 0.3838, 0.2515, 0.8669], ["Hf", 0.5406, 0.1554, 0.8291], ["Sn", 0.8613, 0.8822, 0.0007], ["O", 0.436, 0.6097, 0.7667], ["O", 0.3923, 0.6638, 0.4587], ["Sn", 0.4348, 0.3686, 0.4697], ["O", 0.6655, 0.6338, 0.5657], ["O", 0.9774, 0.0383, 0.1294], ["O", 0.7309, 0.0855, 0.1686], ["O", 0.0934, 0.6229, 0.991], ["Sn", 0.8555, 0.1517, 0.7925], ["O", 0.3012, 0.8026, 0.3149], ["N", 0.9419, 0.2151, 0.6523], ["Sn", 0.2981, 0.7299, 0.7333], ["N", 0.2835, 0.4811, 0.9031], ["Sn", 0.1025, 0.9785, 0.6802], ["O", 0.1447, 0.3241, 0.2927], ["O", 0.6562, 0.7588, 0.2915], ["O", 0.179, 0.6289, 0.7092], ["O", 0.7936, 0.1557, 0.42], ["O", 0.0382, 0.8876, 0.9515], ["Sn", 0.9156, 0.6121, 0.014], ["Sn", 0.341, 0.6223, 0.2933], ["Sn", 0.6556, 0.4158, 0.9248], ["Sn", 0.2776, 0.9435, 0.2151], ["O", 0.4421, 0.9197, 0.1347], ["Hf", 0.7773, 0.4593, 0.2047], ["N", 0.5474, 0.2228, 0.4357], ["O", 0.7208, 0.3036, 0.5753], ["O", 0.2125, 0.5532, 0.3673], ["N", 0.9103, 0.4209, 0.4229], ["O", 0.9247, 0.4546, 0.0922], ["Sn", 0.8198, 0.8596, 0.6113], ["Sn", 0.5736, 0.7053, 0.8093], ["O", 0.4984, 0.4791, 0.0117], ["N", 0.2303, 0.9419, 0.0465], ["Sn", 0.6567, 0.4578, 0.645], ["N", 0.9303, 0.4367, 0.2994], ["N", 0.6601, 0.3622, 0.1168]]}, "notes_on_the_results": {"known_limit": "Against 12 measured cases on GaN and SiC, ten of this method's conduction edges were within about 0.8 eV, as often high as low. MgO's was about 3 eV too low, and that of an oxide of Al and Ti 1.5 eV too high. So a change in the barrier for electrons between insulators was no better than predicting none. "}, "run_times": ["r²SCAN and HSE06 on the channel's crystal in our DFT code (4 atoms): 11 s on 16 vCPUs (Intel Xeon).", "melt, quench and vibrations of the glass with PET-MAD, 6 runs (110 atoms): 2,010 to 2,147 s each on 4 vCPUs (AMD EPYC).", "r²SCAN relaxation of the glass in our DFT code, 6 runs (110 atoms): 217 to 1,774 s each on 16 vCPUs (AMD EPYC, Intel Xeon).", "levels of the glass in our DFT code, once with HSE06 and twice with dielectric-dependent PBE0, 6 runs (110 atoms): 431 to 950 s each on 16 vCPUs (AMD EPYC, Intel Xeon).", "melt and quench of the insulator on the channel with PET-MAD, 10 runs (299 atoms): 1,138 to 5,496 s each on 16 vCPUs (AMD EPYC, Intel Xeon).", "r²SCAN relaxation of the stack in our DFT code, 10 runs (389 atoms): 470 to 986 s each on 16 vCPUs (AMD EPYC, Intel Xeon)."]}